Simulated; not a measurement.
{"formula": "Na2Mn2S3", "space_group": "C2/c", "property": "dielectric response", "method": {"name": "r²SCAN finite displacements for the vibrations and the Born charges, by forces and Berry phases, and HSE06 perturbation theory for the electronic permittivity, at 0 K, in its magnetic order", "program": "dft", "known_error": "In our tests of this method on magnetic insulators in which HSE06 gave a value, most of them with a U, the electronic permittivity was typically 5% from the measured one (12 crystals, whose mean errors reached 10%), and the static one typically 7% (15, many measured at room temperature, whose mean errors reached 21%)."}, "notes": ["Perturbation theory here doesn't take r²SCAN with spin, so the electronic permittivity is HSE06's, on the same structure.", "The indices and the reflectance, at normal incidence, hold well below the gap and above the vibrations, and the polarisability is by Clausius and Mossotti's relation. A single permittivity is a mean over directions, and the single index and the reflectance follow from the mean electronic permittivity. The principal indices are listed lowest first, and the birefringence is their spread.", "Tensors have x along a and y in the plane of a and b, and a Born tensor is that of the atom at its site's listed position, with a row for each direction of the field. An element's sites are numbered in the structure's order.", "The listed frequencies are harmonic, at Γ and transverse, with each degenerate set given once. Stability away from Γ wasn't calculated.", "The remaining notes are on the crystal's structure and ground state.", "A non-collinear magnetic order, of which none was calculated, may be lower.", "r²SCAN can choose the wrong magnetic order, or give one to a crystal that really has none."], "caution": "The crystal's structure or ground state is in some doubt; see the notes after the results.", "structure": {"cell": {"a": 14.79, "b": 13.172, "c": 6.804, "beta": 116.92}, "sites": [["Na", "4e", 0, 0.07, 0.25], ["Na", "4e", 0, 0.7824, 0.25], ["Na", "8f", 0.1002, 0.4144, 0.6293], ["Mn", "8f", 0.1878, 0.2386, 0.2627], ["Mn", "8f", 0.2121, 0.0758, 0.7937], ["S", "8f", 0.1129, 0.3841, 0.0494], ["S", "8f", 0.136, 0.2179, 0.5513], ["S", "8f", 0.1496, 0.0757, 0.0707]], "relaxed_in": "r²SCAN", "starting_structure": "a calculated one from the Materials Project"}, "values": {"static_permittivity": 8.01, "electronic_permittivity": 4.2, "ionic_permittivity": 3.81, "refractive_index": 2.05, "principal_refractive_indices": [1.985, 2.066, 2.093], "birefringence": 0.108, "reflectance_below_the_gap": 0.118, "electronic_polarisability_Å3_per_formula_unit": 18.2, "static_permittivity_tensor": [[8.26, 0, 0.37], [0, 7.45, 0], [0.37, 0, 8.31]], "electronic_permittivity_tensor": [[3.98, 0, -0.11], [0, 4.38, 0], [-0.11, 0, 4.23]], "born_charges_e": [{"site": "Na1", "mean": 1.23, "tensor": [[1.52, 0, 0.26], [0, 1.03, 0], [0.15, 0, 1.13]]}, {"site": "Na2", "mean": 1.23, "tensor": [[1.46, 0, 0.17], [0, 1.01, 0], [0.15, 0, 1.24]]}, {"site": "Na3", "mean": 1.12, "tensor": [[1.14, 0, 0.07], [0.08, 1.15, -0.04], [0.14, 0.06, 1.08]]}, {"site": "Mn1", "mean": 1.52, "tensor": [[1.12, -0.05, -0.17], [0.35, 1.88, 0.01], [-0.16, 0.1, 1.56]]}, {"site": "Mn2", "mean": 1.6, "tensor": [[1.36, 0.22, -0.27], [0.35, 1.74, 0.33], [-0.28, 0.08, 1.69]]}, {"site": "S1", "mean": -1.8, "tensor": [[-1.76, 0.01, -0.39], [-0.15, -1.95, 0.16], [-0.42, 0.29, -1.7]]}, {"site": "S2", "mean": -1.72, "tensor": [[-1.78, -0.14, 0.14], [-0.38, -1.55, 0.23], [0.12, 0.27, -1.81]]}, {"site": "S3", "mean": -1.95, "tensor": [[-1.57, 0.12, 0.39], [0.05, -2.28, 0.11], [0.45, -0.05, -2.0]]}], "infrared_active_frequencies_cm-1": [70, 78, 81, 92, 98, 106, 116, 123, 125, 133, 133, 140, 143, 145, 152, 153, 156, 165, 175, 176, 177, 190, 202, 214, 218, 248, 251, 261, 274, 283, 285, 285, 292, 294, 299, 308, 316, 318, 330], "permittivity_that_each_adds": [0.0, 0.28, 0.01, 0.03, 0.02, 0.0, 0.01, 0.0, 0.19, 0.15, 0.07, 0.02, 0.06, 0.0, 0.12, 0.0, 0.18, 0.02, 0.48, 0.33, 0.02, 0.04, 0.0, 0.0, 0.08, 0.1, 0.12, 0.46, 0.02, 0.02, 0.04, 0.56, 0.01, 0.01, 0.08, 0.1, 0.01, 0.12, 0.02], "other_optical_frequencies_cm-1": [77, 79, 82, 88, 91, 99, 100, 106, 119, 121, 126, 129, 136, 142, 143, 145, 152, 154, 155, 160, 167, 171, 173, 174, 205, 209, 213, 224, 247, 248, 262, 275, 277, 279, 287, 290, 291, 295, 302, 308, 326, 347], "highest_polar_longitudinal_frequency_cm-1": 356}, "ground_state": {"method": "r²SCAN", "program": "dft", "energy_above_hull_meV_per_atom": 0, "magnetic_order": "antiferromagnetic"}, "notes_on_the_results": {"notes": ["Of the 3.81 that the ions add to the mean permittivity, 0.56 comes from the vibration at 285 cm⁻¹ (kinetic energy 67% S and 29% Mn), 0.48 from that at 175 cm⁻¹ (69% Na and 23% S) and 0.46 from that at 261 cm⁻¹ (74% S and 26% Mn). The lowest vibration that adds 0.1 or more is at 78 cm⁻¹ (35% Na, 34% S and 31% Mn), and adds 0.28. The polar vibrations' mean frequency, weighted by what each adds and taken over inverse squares, is 160 cm⁻¹.", "The lowest optical vibration's kinetic energy is 49% Mn, 37% S and 14% Na, and the highest one's 73% S and 26% Mn.", "The structure's symmetry forbids piezoelectricity.", "For comparison, the crystal was relaxed again and calculated wholly in PBEsol, with a U of 3.9 eV on Mn. Its volume there is 2.1% larger. Its gap on the k-mesh is then 2.47 eV. That gives a mean electronic permittivity of 4.56 and a static one of 8.76, with the lowest vibration at 64 cm⁻¹. That relaxation, and any run in PBEsol with phonons or Berry phases, count in this record's times, but not in its values.", "The remaining notes are on the crystal's structure and ground state.", "Without a U, the gap in r²SCAN of a compound with moments on an open d shell can be several times too narrow."]}, "run_times": {"this_property": ["r²SCAN finite-difference Γ-point phonons with their ground state (56 atoms, 12 k-points, spin-polarised): 15 min on 16 vCPUs (AMD EPYC).", "r²SCAN single point with Berry-phase polarisation, 43 runs (56 atoms, 45 k-points, spin-polarised): 28 s to 5.8 min each on 16 vCPUs, summing to 1.8 h.", "HSE06 single point (56 atoms, 4 k-points, spin-polarised): 3.2 min on 16 vCPUs (Intel Xeon).", "HSE06 DFPT permittivity and Born charges with their ground state (56 atoms, 4 k-points, further k-points of its own for the field's response, spin-polarised): 23 min on 32 vCPUs (Intel Xeon).", "PBEsol+U single point, 2 runs (56 atoms, spin-polarised): 11 s (8 k-points) and 25 s (45 k-points) on 16 vCPUs (AMD EPYC).", "PBEsol+U relaxation (56 atoms, 8 k-points, spin-polarised, 5 steps): 20 s on 16 vCPUs (AMD EPYC).", "PBEsol+U single point with band energies, 3 runs (56 atoms, 45 k-points, spin-polarised): from 27 s (bands at 10 k-points) to 90 s (bands at 57 k-points) on 16 vCPUs, summing to 3.3 min.", "PBEsol+U DFPT Γ-point phonons, permittivity and Born charges with their ground state (56 atoms, 12 k-points, further k-points of its own for the field's response, spin-polarised): 12 min on 16 vCPUs (AMD EPYC).", "Together these used 50 vCPU-hours."]}}